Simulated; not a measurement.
{"fragment": "Ru(CH3C(CH2)C(CH2)CH2)(CO)3", "formula": "RuC9H9O3", "face": "RuAl(100)", "about": "Part of a network of reactions for the thermal atomic layer deposition of RuAl on itself. The slab was cut from the crystal at rev-vdW-DF2's lattice (a = 2.993 Å), and is 8.8 Å thick, with its lowest 57% of atoms held and Al outermost. In rev-vdW-DF2 it had the lowest surface energy of 8 endings of 5 low-index faces that aren't polar, each in its smallest cell, at chemical potentials midway between those of the film's equilibria with its two neighbouring solids. In rev-vdW-DF2's tests of this slab with Cl, CO and an adatom, a finer k-mesh than the energies' moved an energy of adsorption by up to 0.02 eV (0.9%), a wider cell (where the site was the same) by 0.02 eV (0.9%), and more held layers by 0.02 eV (1.2%), where the percentages are of those energies' mean size.", "method": "Plane-wave PAW DFT. rev-vdW-DF2 made the structures and vibrations, from starts that learned potentials proposed, and r²SCAN+rVV10, optB88-vdW and RPBE are single points on those structures. optB88-vdW is close kin to rev-vdW-DF2, so their agreement shows little, and RPBE has no dispersion, so it binds large fragments too weakly. A star marks what is adsorbed. Each fragment is alone in its cell on a clean face, where a film that grows is crowded and rough. Energies are electronic, with no zero-point energy unless they say so. The slab is Al72Ru54, with its lowest 72 atoms held, in a cell of 1.61 nm² by 27.5 Å, with a dipole correction. Its k-mesh is 2×2 shifted for structures and 3×3 for energies, which are extrapolated from a Gaussian smearing of 0.2 eV. Each energy had a search for lower electronic states. rev-vdW-DF2's also tested for a magnet, and the other methods have spin only where it found one. Free molecules and solids were relaxed in rev-vdW-DF2 too, in cells and meshes of their own, and each method has one cutoff for them and the slab. Atoms count as bonded within 1.22 times the sum of their covalent radii plus 0.1 Å, and hollows of different stacking aren't told apart. Wavenumbers are with the slab held still, so by the reduced mass the stretch of a bond to one of its atoms is too low, by up to about half where that atom is much the lighter.", "search": "The learned potential PET-MAD relaxed 112 starts, which were made by docking it at random sites. It then tried 96 changes to the lowest. Another learned potential relaxed 144 more starts. DFT relaxed 5 of the proposed structures. Its state came from none of those searches' starts, but from a second search or a saddle's descent.", "known_errors": ["Against 9 binding energies of H, O and small molecules on Ru, Rh and Ir, derived from measurements, the mean absolute error was 0.33 eV (29% of the mean size) in rev-vdW-DF2, 0.49 (43%) in r²SCAN+rVV10, 0.33 (29%) in optB88-vdW and 0.29 (25%) in RPBE. In rev-vdW-DF2, all of them were too strong. RPBE's error is mostly that of NH₃ and two alkanes, which it binds too weakly or not at all. In rev-vdW-DF2, 7 differences between them of over 0.2 eV (0.61 on average) were 25% off, and 100% had the right sign. So rev-vdW-DF2 missed our pass mark (0.2 eV and 25%, with differences under 50% off and 85% right in sign). Trends between faces are barely tested. No measured case had a halogen, a precursor or a large ligand, or was on Mo or a compound.", "In all 26 whole reactions that were checked against tabulated enthalpies (of metal halides, carbonyls and RuO₄), all four methods put the way from the gaseous precursor to the film too far uphill, by a mean 1.6 to 1.9 eV a molecule (47% to 57% of the mean size). Their spread doesn't show this error, and how it's shared among the steps is unknown.", "A random 75 early fragments were searched again, about three times as hard and from another seed. In rev-vdW-DF2 that found a state over 0.1 eV lower (3% of a mean formation energy) in 6 of them, by at most 0.8 eV. The larger ones among them had had about 50 to 65 starts on PET-MAD, where later ones have 112."], "first_starts_that_became_something_else_on_PET-MAD": {"Ru(CH3C(CH2)C(CH2)CH2)(CO)2* + CO*": 5, "Ru(CH3C(CH2)C(CH2)CH2CO)(CO)2*": 2, "Ru(CH3C(CH2)C(CH2)CH2CO)C(CO)* + O*": 1, "Ru(CH3C(CH2)C(CH)CH2)(CO)3* + H*": 1, "others": 3}, "formation_energy_eV": {"reaction": "Ru(solid) + 9 CH4(g) + 3 H2O(g) → Ru(CH3C(CH2)C(CH2)CH2)(CO)3* + 16.5 H2(g)", "rev-vdW-DF2": 9.06, "r²SCAN+rVV10": 10.6, "optB88-vdW": 8.59, "RPBE": 11.78, "range": "3.19 eV, 32% of their mean size (2.01 eV without RPBE)", "signs": "agree"}, "in_rev-vdW-DF2": {"bonded": "Ru to 4 Al; C to 1 Al (×4)", "bonds_to_the_slab_Å": {"Ru1–Al(s)": [2.68, 2.79, 2.83, 3.04], "C2–Al(s)": [2.12], "C6–Al(s)": [2.09], "C9–Al(s)": [2.34], "C17–Al(s)": [2.38]}, "own_bonds_Å": {"C2–C5": 1.46, "C5–C6": 1.44, "C5–C9": 1.44, "Ru1–C10": 2.37, "C9–C10": 1.5, "C9–C13": 1.52, "Ru1–C17": 1.91, "C17–O18": 1.17, "Ru1–C19": 1.91, "C19–O20": 1.17, "Ru1–C21": 1.91, "C21–O22": 1.17}, "bader_charge_e": -2.8, "bader_charges_e": {"Ru1": 0.1, "C2": -0.54, "C5": -0.02, "C6": -0.53, "C9": -0.33, "C10": -0.2, "C13": 0.0, "C17": 0.65, "O18": -1.12, "C19": 0.75, "O20": -1.13, "C21": 0.75, "O22": -1.13}, "work_function_eV": {"clean": 3.39, "with_it": 4.09}, "largest_move_of_a_slab_atom_Å": 0.24, "poses_and_their_eV_above_it_on_the_structures_mesh": [["Ru to 4 Al; C to 1 Al (×4)", 0.0], ["Ru to 3 Al; C to 1 Al (×3); C to 3 Al and 1 Ru; O to 1 Al", 0.49], ["Ru to 4 Al and 1 Ru; C to 1 Al (×3); C to 3 Al and 1 Ru; O to 1 Al", 0.54], ["Ru to 2 Al; C to 1 Al (×2); O to 1 Al (×2)", 0.57]], "structure_Å": "Ru1 0.00 0.00 1.96; C2 0.02 -5.98 2.26; H3 1.03 -6.10 2.66; H4 -0.64 -6.73 2.72; C5 -0.55 -4.63 2.36; C6 -1.99 -4.56 2.25; H7 -2.51 -5.47 2.57; H8 -2.49 -3.66 2.62; C9 0.27 -3.45 2.34; C10 -0.30 -2.16 2.88; H11 0.12 -1.93 3.86; H12 -1.39 -2.24 2.99; C13 1.73 -3.63 2.70; H14 2.32 -2.73 2.47; H15 2.23 -4.48 2.18; H16 1.85 -3.85 3.78; C17 0.16 1.85 2.41; O18 0.25 2.82 3.05; C19 -1.74 0.06 2.73; O20 -2.74 0.10 3.34; C21 1.70 -0.22 2.81; O22 2.65 -0.32 3.47; Al(s) 0.04 1.87 0.03; Al(s) 2.12 -0.27 0.10; Al(s) -2.06 -0.28 0.09; Al(s) 0.06 -2.49 0.22; Al(s) 0.05 -6.54 0.22; Al(s) -2.13 -4.50 0.16"}, "doubts": ["Some of these results are doubtful; see the notes after them."], "notes_on_the_results": {"doubts": ["In DFT 1 of its 5 starts didn't stay whole, and the lowest of those became Ru(CO)3* + CH3C(CH2)C(CH2)CH2*, so this minimum may be a high and short-lived one, whose energy is no guide to how strongly the face binds it."]}, "run_times": ["a search for a fragment's poses with the learned potential PET-MAD (148 atoms): 1,651 s on 16 vCPUs (AMD EPYC).", "relaxations with a learned potential, and not DFT (148 atoms): 46 s on one shared H100.", "rev-vdW-DF2 relaxation of a slab, 6 runs (126 to 148 atoms): 84 to 1,003 s each on 16 vCPUs (AMD EPYC).", "rev-vdW-DF2 single point on a slab, with a search for lower electronic states, 3 runs (126 to 148 atoms): 52 to 442 s each on 16 vCPUs (AMD EPYC).", "r²SCAN+rVV10 single point on a slab, with a search for lower electronic states, 2 runs (126 to 148 atoms): 317 to 325 s each on 16 vCPUs (AMD EPYC).", "optB88-vdW single point on a slab, with a search for lower electronic states, 2 runs (126 to 148 atoms): 91 to 113 s each on 16 vCPUs (AMD EPYC).", "RPBE single point on a slab, with a search for lower electronic states, 2 runs (126 to 148 atoms): 63 to 129 s each on 16 vCPUs (AMD EPYC, Intel Xeon).", "rev-vdW-DF2 force constants of an adsorbate by finite differences in the DFT code, 4 runs (148 atoms): 720 to 1,184 s each on 16 vCPUs (AMD EPYC)."]}